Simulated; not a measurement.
{"formula": "Hf4NbIr3", "space_group": "I4/mmm", "property": "optical response and colour of a metal", "method": {"name": "r²SCAN", "program": "dft", "known_error": "In our tests on 21 metals, its reflectance near 633 nm missed the measured one by 4 percentage points in the median, but by 19 to 28 in copper, TiN and AuAl₂, and in an earlier test by 38 in VN."}, "notes": ["The spectrum is that of independent particles, without local fields or spin–orbit coupling. The free electrons' damping isn't calculated, but taken as 0.1 eV. The transitions between bands are smeared by 0.1 eV, and their lifetimes, which would smooth peaks and dips, are left out.", "A reflectance is a flat surface's at normal incidence, and the colour is that of its mirror reflection in daylight. They and ε are means over polarisations. The film is free-standing and has that mean ε, and the sunlight is AM1.5G. The sphere is far smaller than the wavelength, and a value for a range is a mean over photon energy.", "The lowest plasmon is taken as the first energy at which ε₁ rises through zero with an ε₂ under 2, or under 5 if that zero is sharp. The strongest peak of energy loss can lie far higher. Over 8 eV ε₁ often grazes zero, so the plasmon can be many eV wide, and another zero could have counted. Its energy hasn't been tested against measurement."], "structure": {"cell": {"a": 4.668, "c": 12.96}, "sites": [["Hf", "8g", 0, 0.5, 0.1253], ["Nb", "2a", 0, 0, 0], ["Ir", "2b", 0, 0, 0.5], ["Ir", "4e", 0, 0, 0.2522]], "relaxed_in": "r²SCAN", "starting_structure": "a calculated one from the Alexandria database"}, "values": {"unscreened_plasma_energy_of_free_electrons_eV": 3.23, "least_unscreened_plasma_energy_over_polarisations_eV": 2.65, "polarisation_of_plasmon_and_onset": "across c", "lowest_plasmon_eV": 15.56, "interband_onset_eV": null, "reflectance_percent": {"450 nm": 56, "550 nm": 59, "633 nm": 56, "650 nm": 56}, "permittivity_at_633_nm": {"ε1": 6.7, "ε2": 29}, "interband_ε2": {"0.5 eV": 87, "0.75 eV": 54, "1 eV": 49, "1.25 eV": 38, "1.5 eV": 28, "2 eV": 29, "3 eV": 18, "5 eV": 13}, "colour_CIELAB": {"L*": 81, "a*": -1, "b*": 2, "C*": 3}, "sunlight_absorbed_by_an_opaque_piece_percent": 40, "daylight_through_a_10_nm_film_percent": 16, "width_of_hyperbolic_range_eV": 0.0, "absorption_of_a_small_sphere_in_water_um2_per_um3": {"400 to 700 nm": 11, "700 to 1350 nm": 4.2}, "mean_interband_ε2_from_800_to_2500_nm": 48}, "ground_state": {"method": "r²SCAN", "program": "dft", "energy_above_hull_meV_per_atom": 40, "magnetic_order": "none"}, "notes_on_the_results": {"notes": ["The free electrons' plasma energy is 3.23 eV (3.5 across c and 2.7 along c). The plasmon is given for light polarised across c, where the crystal conducts best. That polarisation's ε₁ first rises through zero at 1.47 eV, but with an ε₂ of 27 that is too damped to count as a plasmon. The lowest zero that is sharp, or has little loss, is the plasmon at 15.56 eV.", "For light polarised across c, the ε₂ of the transitions between bands is already over 1 at 0.3 eV, the lowest energy that is looked at, so no onset is given. A clear window, in which it stays under 1 just above the plasmon, is looked for only where the plasmon lies under 5 eV.", "The absorption of a small sphere of it in water has no strong, clear peak between 0.5 and 5 eV, but rises to 41 μm² per μm³ by 5 eV. The sphere's plasmon needs ε₁ near −3.5 and a small ε₂.", "From 0.57 eV to 1.46 eV, ε₁ is negative for one polarisation and positive for another, and that is the widest of several such stretches. But to count as hyperbolic it has to be larger in size than ε₂ in both, and no such range is 0.05 eV wide. Within that stretch it comes nearest at 1.12 eV, where ε is −9.5 + 43i across c and 14 + 47i along c."]}, "run_times": {"this_property": ["r²SCAN single point with independent-particle optics (8 atoms, 512 k-points, 167 bands, k·p interpolation between the k-points): 2.2 min on 4 vCPUs (AMD EPYC)."]}}